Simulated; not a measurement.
{"formula": "MnNi5Se", "space_group": "P4/mmm", "property": "Bader charges", "method": {"name": "r²SCAN, with Bader's analysis of the density", "program": "our DFT code", "known_error": "In our tests on over 100 crystals, our DFT code's and VASP's mean charges of an element differed by 0.01 e in the median, and by about 0.3 e at most, in perchlorates, where our DFT code's match a calculation with all the electrons."}, "notes": ["Sites are numbered by element in the order of the structure's list, and are given only where an element's atoms differ by 0.05 e or more.", "A Bader charge is not an oxidation state: in a salt it's usually smaller, and in an alloy it also counts how the atoms share the space.", "Our own script averages the atoms' charges, and gives any maximum of the density on a bond between two like atoms of a non-metal or metalloid to those atoms.", "Electrons between the atoms, as in an electride, count as an atom's unless the density has a maximum there.", "The remaining notes are on the crystal's structure and ground state.", "r²SCAN can give a metal moments that are too large, or that the real one lacks, and can choose the wrong order."], "structure": {"cell": {"a": 3.582, "c": 6.731}, "sites": [["Mn", "1a", 0, 0, 0], ["Ni", "1c", 0.5, 0.5, 0], ["Ni", "4i", 0, 0.5, 0.2636], ["Se", "1d", 0.5, 0.5, 0.5]], "relaxed_in": "r²SCAN", "starting_structure": "a calculated one from the Alexandria database"}, "values": {"mean_charges_e": {"Mn": 0.72, "Ni": -0.04, "Se": -0.51}, "charges_of_unlike_sites_e": {"Ni1": -0.2, "Ni2": 0.0}, "mean_basin_volumes_Å3": {"Mn": 10.2, "Ni": 11.8, "Se": 17.3}}, "ground_state": {"method": "r²SCAN", "program": "our DFT code", "energy_above_hull_meV_per_atom": 147, "magnetic_order": "antiferromagnetic"}, "run_times": {"this_property": ["Our DFT code, r²SCAN single point with Bader charges (14 atoms, 512 k-points, spin-polarised): 23 s on 16 vCPUs (AMD EPYC)."]}}